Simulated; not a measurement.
{"formula": "CuInSe2", "space_group": "I-42d", "property": "the electronic and static permittivities, Born charges and optical vibrations at Γ", "method": {"name": "the dielectric response, starting from the crystal as relaxed in r²SCAN+D4", "program": "our DFT code", "as_run": ["Our DFT code calculated the response to a field by perturbation theory in r²SCAN, and the vibrations at Γ from displacements in r²SCAN+D4, for the relaxed crystal."], "in_general": "Perturbation theory gives the electronic permittivity and, except in most magnets, the Born charges. Where it can't take the ground state's functional, another stands in. Harmonic vibrations give the ions' part. Against measurements, r²SCAN's electronic permittivity was typically 5% off (HSE06's 2%), at worst 31% high or 66% low, and the top frequency 3%. Across 120 crystals, r²SCAN's static permittivity was typically 4% off below 20, and 21% above. Our DFT code gives the electrons' response and force constants. A repeat uses VASP. Our own scripts take slopes where runs give only forces or Berry phases, impose symmetry and sum rules, find the modes, and apply Gonze and Lee's formulas.", "caveats": ["In our tests r²SCAN's ε∞ was 7% above measurement in GaAs, but 29% in Cu₂O, whose band edge has d states."]}, "notes": ["Our DFT code calculated the response to a field by perturbation theory in r²SCAN, and the vibrations at Γ from displacements in r²SCAN+D4, for the relaxed crystal."], "caution": "Some of these results are doubtful; see the notes after them.", "values": {"electronic_permittivity": null, "static_permittivity": null, "refractive_index": null, "birefringence": null, "lowest_optical_vibration_at_Γ_in_cm⁻¹": null, "highest_vibration_at_Γ_without_the_longitudinal_shift_in_cm⁻¹": null, "highest_vibration_at_Γ_with_the_longitudinal_shift_in_cm⁻¹": null}, "structure": {"cell": {"a": 5.779, "c": 11.632}, "sites": [["Cu", "4a", 0, 0, 0], ["In", "4b", 0, 0, 0.5], ["Se", "8d", 0.2201, 0.25, 0.125]], "relaxed_in": "r²SCAN+D4", "starting_structure": "a measured one from the Crystallography Open Database"}, "notes_on_the_results": {"notes": ["This tool's values are printed only as calculated, and are too unsure to count as results. In r²SCAN+D4 the gap is only 0.07 eV, which is under the limit that we set for relying on the response to a field. The response to a field didn't converge with the k-points. Our DFT code puts the error of ε∞ at 23.", "Electronic permittivity ε∞, with the ions held: 12.16 in the plane of a and b and 12.13 along c, with a mean of 12.15. Well below the gap and above the vibrations, the mean gives a refractive index of 3.486, and the birefringence is 0.004, with the lower index for a field along c. In r²SCAN, whose gaps are usually too narrow, the least direct gap is only 0.07 eV, so the index and the figures that follow from it may be too large. In our tests r²SCAN's ε∞ was 7% above measurement in GaAs, but 29% in Cu₂O, whose band edge has d states.", "Born charges in e, as means over directions: Cu +1.08, In +2.86, Se −1.97 (principal values −2.83, −1.68 and −1.39).", "Static permittivity, with the ions free and the cell held: 14.7 in the plane of a and b and 15.5 along c, with a mean of 15.0. Of the 2.83 that the ions add to the mean, 0.82 comes from the vibration at 181 cm⁻¹ (kinetic energy 58% Se and 33% Cu), 0.82 from that at 205 cm⁻¹ (60% Se and 35% In) and 0.79 from that at 179 cm⁻¹ (51% Se, 37% Cu and 12% In). The polar vibrations' mean frequency, weighted by what each adds and taken over inverse squares, is 189 cm⁻¹. That leaves out those under 138 cm⁻¹, which together add only 0.09.", "Optical vibrations at Γ, without the longitudinal shift, in cm⁻¹: 57* (×2), 65*, 71* (×2), 79, 138* (×2), 153, 174, 174, 179*, 181* (×2), 189, 205* (×2), 208* (×2), 211*, 215. Those marked * are infrared-active. The lowest one's kinetic energy is 42% Cu, 34% Se and 24% In, and the highest one's 68% Se and 29% In. With the field that a long polar wave brings, the highest frequency in any direction is 222 cm⁻¹."], "on_the_method": {"caveats": ["This tool's values are printed only as calculated, and are too unsure to count as results.", "In r²SCAN, whose gaps are usually too narrow, the least direct gap is only 0.07 eV, so the index and the figures that follow from it may be too large."]}}, "run_times": {"this_calculation": ["Our DFT code, r²SCAN+D4 finite-difference Γ-point phonons with their ground state (8 atoms, 200 k-points): 3.3 min on 16 vCPUs (Intel Xeon).", "Our DFT code, r²SCAN DFPT permittivity and Born charges with their ground state (8 atoms, 200 k-points, 800-point k-mesh for the field's response in a reduced basis): 2.8 min on 16 vCPUs (AMD EPYC).", "Our DFT code, r²SCAN DFPT permittivity and Born charges with their ground state (8 atoms, 800 k-points, 1,920-point k-mesh for the field's response in a reduced basis): 16 min on 32 vCPUs (Intel Xeon).", "Together these used 9.9 vCPU-hours."]}}